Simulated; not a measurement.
{"formula": "CdAl4As4S", "space_group": "R3m", "property": "quasiparticle band gap", "method": {"name": "G₀W₀ from r²SCAN, without phonons or spin–orbit coupling, but for the values that name the coupling", "program": "dft", "known_error": "In our tests on 44 semiconductors without heavy atoms, none an oxide, G₀W₀ from r²SCAN missed the measured band gap by 0.15 eV on average, and was more often too wide."}, "notes": ["For the gap with spin–orbit coupling, each band edge is moved as the coupling moves it in r²SCAN.", "The DFT code gives the quasiparticle levels, and our own scripts extrapolate them in plane waves and k-points and interpolate them onto a denser mesh of k-points.", "Coordinates of k are in the reciprocal axes of the conventional cell."], "structure": {"cell": {"a": 4.029, "c": 49.662}, "sites": [["Cd", "3a", 0, 0, 0], ["Al", "3a", 0, 0, 0.1995], ["Al", "3a", 0, 0, 0.4012], ["Al", "3a", 0, 0, 0.5988], ["Al", "3a", 0, 0, 0.8002], ["As", "3a", 0, 0, 0.1498], ["As", "3a", 0, 0, 0.549], ["As", "3a", 0, 0, 0.7505], ["As", "3a", 0, 0, 0.948], ["S", "3a", 0, 0, 0.3555]], "relaxed_in": "r²SCAN", "starting_structure": "a calculated one, made by putting other elements into a structure from the Materials Project or the Crystallography Open Database and relaxing it with the learned potential PET-OMat"}, "values": {"band_gap_eV": 2.63, "gap_type": "direct", "valence_top_at": "Γ", "conduction_bottom_at": "Γ", "least_direct_gap_eV": 2.63, "numerical_error_eV": 0.05, "quasiparticle_weight_at_valence_top": 0.78, "quasiparticle_weight_at_conduction_bottom": 0.8, "gap_between_the_same_states_in_r²SCAN_eV": 2.04, "gap_between_the_same_states_with_bare_exchange_eV": 7.7, "band_gap_with_spin_orbit_eV": 2.54, "least_direct_gap_with_spin_orbit_eV": 2.54}, "ground_state": {"method": "r²SCAN", "program": "dft", "energy_above_hull_meV_per_atom": 0, "band_gap_eV": 1.96, "magnetic_order": "none"}, "notes_on_the_results": {"notes": ["In r²SCAN the conduction-band bottom lies elsewhere, at the zone-boundary point k = (0, 0.5, 1). G₀W₀ puts the band there 0.30 eV above its own bottom.", "On 25 k-points, with the screening and the empty bands cut off at 100 eV, G₀W₀'s gap is an unconverged 2.63 eV. Extrapolating the mesh, from 16 and 25 points, changes that by −0.01 eV. Extrapolating the basis, by runs with harder PAW files and cutoffs of up to 260 eV on a coarser mesh, and by a remainder that is fitted to higher cutoffs in small cells, changes it by +0.01 eV. The numerical error is about ±0.05 eV, mostly from the basis."]}, "run_times": {"this_property": ["G₀W₀@r²SCAN quasiparticle energies with their ground state, 5 runs (10 atoms): from 12 s (4 k-points, 577 bands, 100 eV screening cutoff) to 57 s (25 k-points, 577 bands, 100 eV screening cutoff) on 4 vCPUs (Intel Xeon), summing to 3.1 min.", "G₀W₀@r²SCAN quasiparticle energies with their ground state (10 atoms, 4 k-points, 2,280 bands, 260 eV screening cutoff): 35 s on 16 vCPUs (Intel Xeon).", "r²SCAN single point with band energies (10 atoms, 49 k-points, bands at 2 k-points): 10 s on 4 vCPUs (Intel Xeon).", "r²SCAN+SOC single point with band energies (10 atoms, 49 k-points, with a search for the band edges over many further k-points): 13 s on 16 vCPUs (Intel Xeon).", "Together these used 26 vCPU-minutes."]}}